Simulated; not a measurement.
{"formula": "La4C2Se", "space_group": "R-3m", "property": "plasma frequency and Fermi velocity", "method": {"name": "r²SCAN+rVV10", "program": "The DFT code and BoltzTraP2 26.3.1", "known_error": "In our tests on 28 metals, its plasma frequencies missed the measured ones by 13% in the median and were mostly too high, most of all in the magnets Fe and FeSn, at 1.7 and 2.6 times the measured."}, "notes": ["BoltzTraP2 interpolated the bands from 299 irreducible k-points. The sums over the Fermi surface are at 300 K, without spin–orbit coupling. The plasma frequency is Drude's, unscreened. All electrons are taken to have one mean free path λ, which isn't calculated. Correlations that make electrons heavier are left out."], "structure": {"cell": {"a": 3.904, "c": 42.129}, "sites": [["La", "6c", 0, 0, 0.1173], ["La", "6c", 0, 0, 0.2848], ["C", "6c", 0, 0, 0.4199], ["Se", "3a", 0, 0, 0]], "relaxed_in": "r²SCAN+rVV10", "starting_structure": "a calculated one from the Alexandria database"}, "values": {"plasma_frequency_eV": 2.6, "rms_fermi_velocity_1e5_m_per_s": 3.58, "resistivity_times_mean_free_path_1e-16_ohm_m2": 27.5, "lowest_plasma_frequency_eV": 1.52, "highest_plasma_frequency_eV": 3.0, "resistivity_times_mean_free_path_along_best_axis_1e-16_ohm_m2": 21.2, "resistivity_times_mean_free_path_along_worst_axis_1e-16_ohm_m2": 68.6}, "ground_state": {"method": "r²SCAN+rVV10", "program": "dft", "energy_above_hull_meV_per_atom": 42, "magnetic_order": "none"}, "notes_on_the_results": {"notes": ["The plasma frequency is 3.00 eV in the ab plane and 1.52 along c, with a root mean square of 2.60. On their own k-mesh, these sums have 0.54 states per eV and atom at the Fermi level.", "The resistivity times λ is 21.2 × 10⁻¹⁶ Ω m² in the ab plane and 68.6 along c, with a harmonic mean of 27.5."]}, "run_times": {"this_property": ["r²SCAN+rVV10 single point with band energies (7 atoms, 256 k-points, bands at 49 k-points): 14 s on 4 vCPUs (AMD EPYC).", "r²SCAN+rVV10 single point with band energies, 4 runs (7 atoms, 256 k-points): from 11 s (bands at 140 k-points) to 23 s (bands at 320 k-points) on 16 vCPUs (AMD EPYC), summing to 68 s.", "BoltzTraP2, band interpolation and Boltzmann transport, 3 runs (7 atoms, 3 bands): from 2 s (49 irreducible k-points) to 2 s (299 irreducible k-points) on 4 vCPUs (Intel Xeon), summing to 6 s.", "Together these used 19 vCPU-minutes."]}}